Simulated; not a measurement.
{"formula": "Y2Pd4Au3", "space_group": "C2/m", "property": "Mössbauer parameters", "of": {"nucleus": "197Au"}, "method": {"name": "r²SCAN", "program": "dft", "known_error": "Those of linear gold(I) were 11 to 38% too small, and those of square-planar gold(III) up to 1.9 mm/s off, most of all where the measured one is near zero."}, "notes": ["Spin–orbit coupling is left out, which can move the gradients at and beside Au. In our tests it moved some heavy elements' by next to nothing, and Bi's in Bi₂Se₃ by over half.", "The line was fitted to shifts from −1.47 to +2.45 mm/s, so one outside that range may be further off."], "values": {"sites": {"Au1": {"isomer_shift_mm_per_s": null, "quadrupole_splitting_mm_per_s": -1.63, "Vzz_1e21_V_per_m2": -15.3, "asymmetry": 0.05, "Vzz_axis": "at 45° to its shortest bond (to Pd)"}, "Au2": {"isomer_shift_mm_per_s": null, "quadrupole_splitting_mm_per_s": 2.2, "Vzz_1e21_V_per_m2": 20.8, "asymmetry": 0.02, "Vzz_axis": "at 79° to its shortest bond (to Au)"}}}, "structure": {"cell": {"a": 8.602, "b": 4.567, "c": 8.481, "beta": 88.89}, "sites": [["Y", "4i", 0.376, 0, 0.233], ["Pd", "4i", 0.0505, 0, 0.3356], ["Pd", "4i", 0.3148, 0, 0.91], ["Au", "2a", 0, 0, 0], ["Au", "4i", 0.2835, 0, 0.5847]], "relaxed_in": "r²SCAN", "starting_structure": "a calculated one from the Alexandria database"}, "ground_state": {"method": "r²SCAN", "program": "dft", "energy_above_hull_meV_per_atom": 86, "magnetic_order": "none"}, "notes_on_the_results": {"notes": ["The parameters are for atoms at rest. Velocities are for the γ ray of 77.3 keV. The splitting has the sign of eQVzz, for the ground level's tabulated quadrupole moment Q of +547 mb (Stone, IAEA, INDC(NDS)-0833, 2021). A site's number counts its element's sites in the structure's order.", "At Au1 the isomer shift comes out as +2.67 mm/s.", "At Au2 the isomer shift comes out as +3.76 mm/s.", "By Löwdin's projections in the DFT code, Au1's d orbitals hold 9.68 electrons, and dxy + dx²−y² − (dxz + dyz)/2 − dz² is −0.02, with z along the axis of Vzz; Au2's d orbitals hold 9.69 electrons, and dxy + dx²−y² − (dxz + dyz)/2 − dz² is −0.01, with z along the axis of Vzz. These counts move charge from anions to cations, so they compare only between sites with like neighbours, and to about 0.03 electron. A positive imbalance makes Vzz more positive, but uneven p orbitals, which aren't counted, often outweigh it.", "The isomer shift is against a source in Pt, from the density at the nucleus by a straight line that is fitted to the measured shifts of 12 sites. It misses those by nearly a fifth of their range, so the shift isn't given as a value."]}, "run_times": {"this_property": ["r²SCAN single point with electric field gradients (9 atoms, 2,400 k-points): 81 s on 16 vCPUs (Intel Xeon).", "r²SCAN single point with electric field gradients on a coarser k-mesh as a check (9 atoms, 1,200 k-points): 2.0 min on 4 vCPUs (Intel Xeon).", "r²SCAN single point (9 atoms, 540 k-points): 12 s on 16 vCPUs (AMD EPYC).", "Together these used 33 vCPU-minutes."]}}